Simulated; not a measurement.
{"formula": "SrGaAlS4", "space_group": "P4/nbm", "property": "point defect", "of": {"defect": "Li on Sr's site"}, "method": {"name": "r²SCAN supercell at one k-point, searched from several starting structures in PBEsol, corrected for its size, and set against HSE06's band edges", "program": "VASP 6.6.1, with our DFT code for the band edges and the permittivity, and pydefect 0.10.1 for the correction", "known_error": "Twenty-four acceptors' levels were 0.26 eV from measured ones on average, and mostly too deep, and localised holes were up to 0.8 eV too deep; formation energies were 0.5 eV off for Schottky and Frenkel pairs, nearly all in halides, and a like calculation of neutral oxygen vacancies was 0.8 eV off."}, "notes": ["Charges from +3 to −1 were calculated, in a supercell of 56 atoms whose images lie 11.9 Å apart. There, at one mean-value k-point, away from Γ, VASP relaxed 18 defect structures with PBEsol, and then, with r²SCAN, the best at each charge that the defect held. A relaxation stops, often at its first step in the second functional, once it is predicted to gain under 4 meV more in the first or 8 meV in the second, and that gain is counted. One that runs out of steps may have up to 50 meV left. The size correction (after Kumagai and Oba) uses a static permittivity of 7.9 to 9.5 by axis.", "The remaining notes are on the crystal's structure and ground state.", "The gap in r²SCAN is typically 20 to 30% too narrow, by our tests."], "caution": "Some of these results are doubtful; see the notes after them.", "structure": {"origin_choice": 2, "cell": {"a": 7.487, "c": 5.948}, "sites": [["Sr", "2a", 0.25, 0.25, 0], ["Ga", "2d", 0.75, 0.25, 0.5], ["Al", "2c", 0.75, 0.25, 0], ["S", "8m", 0.0873, 0.9127, 0.2445]], "relaxed_in": "r²SCAN", "starting_structure": "a calculated one, made by putting other elements into a structure from the Materials Project or the Crystallography Open Database and relaxing it with the learned potential PET-OMat"}, "values": {"host_band_gap_eV": 3.74, "stable_charges": [1, 0, -1], "further_charges_may_be_stable": true, "transition_levels": [{"charges": "+1/0", "above_valence_band_eV": 0.56, "below_conduction_band_eV": 3.18}, {"charges": "0/-1", "above_valence_band_eV": 0.76, "below_conduction_band_eV": 2.99, "kind": "hole localised at the defect"}], "formation_energy_with_fermi_level_at_valence_band_top_eV": {"+1": 1.17, "0": 1.73, "-1": 2.48}, "formation_energy_with_fermi_level_in_mid_gap_eV": 0.61, "growth_for_these_energies": {"favours_the_defect": "most", "chemical_potentials_from_elements_at_0_K_eV": {"Li": -2.74, "Sr": -5.59}, "in_equilibrium_with": ["the phases into which the crystal would decompose, in its place", "elemental S", "solid SrGa₂S₄ from the Materials Project", "solid Ga₂S₃ from the Materials Project", "solid LiGaS₂ from the Materials Project"]}, "unpaired_electrons": {"+1": 0, "0": 1, "-1": 0}, "capture_of_a_carrier": {"charge_before": 0, "captures": "electron", "zero_phonon_line_eV": 2.99, "relaxation_energy_eV": 0.58, "mean_phonon_energy_meV": 34, "huang_rhys_factor": 16.9, "classical_barrier_to_nonradiative_capture_eV": 2.49, "emission_peak_if_radiative_eV": 2.41, "emission_width_at_300_K_eV": 0.44}}, "ground_state": {"method": "r²SCAN", "program": "our DFT code", "energy_above_hull_meV_per_atom": 21, "magnetic_order": "none"}, "notes_on_the_results": {"notes": ["Aligned by the mean electrostatic potential, HSE06's valence-band top lies 0.42 eV below r²SCAN's, and its conduction-band bottom 0.22 eV above r²SCAN's, whose gap is 3.11 eV with the supercell's settings. Unless it is said below, a deep level stays put while those edges move, so its depth changes by that edge's shift.", "At the level (0/−1) the hole is localised on a single S (one with 1 Al, 1 Ga and 1 Sr neighbours). Its energy is taken from the orbital that it empties, in the distorted cell with that orbital filled, since r²SCAN would spread it out, and moves with the valence-band top from r²SCAN to HSE06.", "At a charge of −1, it has 4 S at 2.71 to 2.78 Å and 4 Al at 3.79 to 3.86 Å, where Sr had 8 S at 3.16 Å and 4 Al at 3.74 Å (of which 4 S are now 3.82 to 3.91 Å away), and lies 1.1 Å off the site. At a charge of +1, it has 4 S at 2.61 to 3.04 Å and 2 Al at 3.19 to 3.28 Å, where Sr had 8 S at 3.16 Å and 4 Al at 3.74 Å (of which 2 Al are now 4.16 to 4.23 Å away and 4 S are now 3.46 to 3.53 Å away), and lies 0.8 Å off the site, and two S have formed a bond of 2.12 Å. At a charge of 0 the defect has the localised hole. 69% of its orbital is on one S. The S's bond to Al, of 2.23 Å, lengthens by 0.07 Å, its bond to Ga, of 2.27 Å, lengthens by 0.09 Å, and its bond to Sr, of 3.08 Å, lengthens by 0.13 Å. The S moves 0.23 Å relative to those neighbours.", "These energies put the crystal 21 meV per atom above its competing phases of other formulas, which is within the functional's error, so it is taken as level with them, which narrows the chemical potentials' range or fixes them.", "At a charge of 0 the defect can capture an electron from the conduction-band bottom, which frees 2.99 eV. The atoms then move, by 4.0 amu^½ Å in mass-weighted distance, and give 0.58 eV to phonons, so the emission peaks at 2.41 eV. Of that relaxation, 0.16 eV is the correction for the cell's size, mostly for the ions' polarisation beyond it. The motion and its forces are only those within the cell. By the forces that set off that motion, the phonons' mean energy is 34 meV, and so the Huang–Rhys factor is 17. That makes the band 0.33 eV wide at half its height in the cold, and 0.44 eV at 300 K. The two states' parabolas cross 2.5 eV up, which is the classical barrier to capture without light. Any error in HSE06's gap passes into these energies. Stiff modes rule the phonons' mean energy, so the Huang–Rhys factor is a lower bound. In our tests in GaN, this method's emission peaks were 0.15 to 0.9 eV too low.", "These further numbers aren't settled. A state at a charge of +2 isn't counted, since this method can't put a further, loosely held hole on the same footing as the trapped first one. If it is counted, then by r²SCAN's own states, at +3, +2, +1, 0 and −1, without the trapped one, (+2/+1) lies 0.07 eV above the valence-band top.", "With the Fermi level less than 1.26 eV below the conduction-band bottom its energy is below zero, so it would form until it had pushed the Fermi level back.", "The charge 0 is stable by only 0.10 eV, which is within this method's error, so it may not be stable at all. This Li has no valence electron left to give once the defect's charge is −1, so at +1 the further holes are on the host's atoms. Only the nearest neighbours are listed, so longer bonds may be left out. HSE06 often makes so wide a gap too narrow, by a few tenths of an eV or, in the widest, by over 2 eV, so levels may lie further from one edge or both than is given, and one just inside the true gap may be missed. The edges' error also passes into the formation energies of charged states, and of those with a shallow or localised carrier."]}, "run_times": {"this_property": ["Our DFT code, r²SCAN single point (14 atoms, 36 k-points): 10 s on 4 vCPUs (AMD EPYC).", "Our DFT code, HSE06 single point with band energies (14 atoms, 16 k-points, bands at 2 k-points): 41 s on 16 vCPUs (AMD EPYC).", "Our DFT code, r²SCAN single point with band energies (14 atoms, 54 k-points, bands at 4 k-points): 9 s on 4 vCPUs (AMD EPYC).", "Our DFT code, r²SCAN DFPT Γ-point phonons, permittivity and Born charges with their ground state (14 atoms, 36 k-points, further k-points of its own for the field's response): 23 s on 16 vCPUs (AMD EPYC).", "pydefect, finite-size charge corrections, 28 runs: 2 to 4 s each on 4 vCPUs (Intel Xeon), summing to 58 s.", "Its runs, timed or not, include those on the perfect crystal, and any on an element, but not those behind its hull of competing phases."]}}